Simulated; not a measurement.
{"formula": "Y3Si", "space_group": "Pnma", "property": "Bader charges", "method": {"name": "r²SCAN, with Bader's analysis of the density", "program": "our DFT code", "known_error": "In our tests on over 100 crystals, our DFT code's and VASP's mean charges of an element differed by 0.01 e in the median, and by about 0.3 e at most, in perchlorates, where our DFT code's match a calculation with all the electrons."}, "notes": ["A Bader charge is not an oxidation state: in a salt it's usually smaller, and in an alloy it also counts how the atoms share the space.", "Our own script averages the atoms' charges, and gives any maximum of the density on a bond between two like atoms of a non-metal or metalloid to those atoms.", "Electrons between the atoms, as in an electride, count as an atom's unless the density has a maximum there.", "The remaining notes are on the crystal's structure and ground state.", "r²SCAN can give a metal moments that are too large, or that the real one lacks, and can choose the wrong order."], "caution": "The crystal's structure or ground state is in some doubt; see the notes after the results.", "structure": {"cell": {"a": 7.669, "b": 9.226, "c": 6.348}, "sites": [["Y", "4c", 0.0331, 0.25, 0.1347], ["Y", "8d", 0.1769, 0.0578, 0.6516], ["Si", "4c", 0.376, 0.25, 0.9346]], "relaxed_in": "r²SCAN", "starting_structure": "a calculated one from the Open Quantum Materials Database"}, "values": {"mean_charges_e": {"Y": 0.88, "Si": -2.64}, "mean_basin_volumes_Å3": {"Y": 25.0, "Si": 37.2}}, "ground_state": {"method": "r²SCAN", "program": "our DFT code", "energy_above_hull_meV_per_atom": 24, "magnetic_order": "ferromagnetic", "kind_of_order_is_decided_in_this_method": false}, "notes_on_the_results": {"notes": ["The remaining notes are on the crystal's structure and ground state.", "The magnetic order is undecided, since the lowest states are too close to rank with confidence."]}, "run_times": {"this_property": ["Our DFT code, r²SCAN single point with Bader charges (16 atoms, 192 k-points, spin-polarised): 51 s on 16 vCPUs (AMD EPYC)."]}}